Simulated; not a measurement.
{"formula": "ScCo2", "space_group": "Fd-3m", "property": "surface energy and work function", "of": {"face": "(1 0 0)", "termination": "half a plane of Sc, with 2 Co at 0.86 Å beneath it as cut"}, "method": {"name": "r²SCAN on a slab", "program": "dft", "known_error": "In our r²SCAN tests on four faces of Fe and Ni, work functions were 0.25 to 1.0 eV too low, and Fe's mean surface energy matched measurement; other magnets' are untested."}, "notes": ["The slab was started in the crystal's magnetic order, and no other was tried at the face.", "The surface stress is rough: in our test on one face of a metal, it went from 0.8 to 1.9 N/m with the mesh and the thickness.", "The moments are sizes, for each element's outermost atoms, however deep those lie. Each is within a sphere whose radius is about 0.4 of its atom's shortest bond, so a change in that bond at the face changes the value by that alone.", "The cut leaves half of one plane on each side, and a face that ends in a whole plane can have very different values.", "The cut breaks 42.0 Sc–Co (2.86 Å), 16.8 Co–Co (2.44 Å) and 8.4 Sc–Sc (2.99 Å) bonds per nm², for the two new faces together.", "The slab is bare and stoichiometric. A learned potential (PET-OMat) chose its cut and starting positions, from which r²SCAN relaxed it. A reconstruction may have been missed, and no other thickness was tried.", "The remaining notes are on the crystal's structure and ground state.", "r²SCAN can give a metal moments that are too large, or that the real one lacks, and can choose the wrong order."], "values": {"surface_energy_J_per_m2": 2.19, "work_function_eV": 3.53, "tensile_surface_stress_averaged_over_directions_N_per_m": 1.5, "outer_atoms_move_out_from_slab_middle_A": {"Sc": -0.11}, "moment_within_spheres_of_topmost_atoms_μB": {"Sc": 0.44, "Co": 1.67}, "their_moment_within_spheres_in_the_crystal_μB": {"Sc": 0.43, "Co": 1.53}}, "structure": {"origin_choice": 2, "cell": {"a": 6.897}, "sites": [["Sc", "8a", 0.125, 0.125, 0.125], ["Co", "16d", 0.5, 0.5, 0.5]], "relaxed_in": "r²SCAN", "starting_structure": "a measured one from the Crystallography Open Database", "slab": {"atoms": 36, "thickness_A": 10.3, "surface_cell": {"a": 6.9, "b": 6.9, "gamma": 90.0}}}, "ground_state": {"method": "r²SCAN", "program": "dft", "energy_above_hull_meV_per_atom": 0, "magnetic_order": "ferromagnetic"}, "notes_on_the_results": {"notes": ["Another cut of this face gives 2.19 J/m², as the mean of its two sides.", "Another cut of this face gives 2.12 J/m²."]}, "run_times": {"this_property": ["The learned potential PET-OMat, first guess at the structure, which DFT may not use (6 atoms): 7 s on 4 vCPUs (Intel Xeon).", "The learned potential PET-OMat, screening and relaxations of candidate slabs, 3 runs (at most 96 atoms): from 32 s (1 face) to 98 s (7 faces) on 16 vCPUs (Intel Xeon), summing to 3.0 min.", "r²SCAN relaxation in a fixed cell (18 atoms, 64 k-points, spin-polarised, cell with vacuum, 4 steps): 3.1 min on 4 vCPUs (Intel Xeon Platinum 8488C).", "r²SCAN relaxation in a fixed cell, 6 runs (spin-polarised, cell with vacuum): from 66 s (18 atoms, 64 k-points, 5 steps) to 10 min (60 atoms, 24 k-points, 6 steps) on 16 vCPUs, summing to 25 min.", "r²SCAN relaxation in a fixed cell (30 atoms, 48 k-points, spin-polarised, cell with vacuum, 6 steps): 8 s on one H100 GPU.", "r²SCAN single point, 4 runs (spin-polarised): from 87 s (18 atoms, 144 k-points, cell with vacuum) to 9.1 min (6 atoms, 2,592 k-points) on 4 vCPUs, summing to 14 min.", "r²SCAN single point, 10 runs (spin-polarised): from 39 s (12 atoms, 1,216 k-points) to 10 min (60 atoms, 48 k-points, cell with vacuum) on 16 vCPUs, summing to 30 min.", "r²SCAN single point (30 atoms, 96 k-points, spin-polarised, cell with vacuum): 7 s on one H100 GPU.", "Together these used 17 vCPU-hours and 15 s of an H100.", "These runs were for 8 cuts of its faces together."]}}